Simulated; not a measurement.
{"formula": "Ba3SbN", "space_group": "P6_3/mmc", "property": "point defect", "of": {"defect": "Sb on N's site"}, "method": {"name": "HSE06 supercell at one k-point, with the atoms held where r²SCAN+rVV10 left them after a search in PBEsol, and corrected for its size", "program": "VASP 6.6.1, with our DFT code for the band gap and the permittivities, and pydefect 0.10.1 for the correction"}, "notes": ["Charges from +4 to −2 were calculated, in a supercell of 50 atoms whose images lie 10.0 Å apart. There, at one mean-value k-point, away from Γ, VASP relaxed 23 defect structures with PBEsol, and then, with r²SCAN+rVV10, the best at each charge that the defect held. A relaxation stops, often at its first step in the second functional, once it is predicted to gain under 4 meV more in the first or 8 meV in the second, and that gain is counted. One that runs out of steps may have up to 50 meV left. The size correction (after Kumagai and Oba) uses a static permittivity of 25 to 49 by axis.", "An electron that might trap itself beside it wasn't sought. Only the nearest neighbours are listed, so longer bonds may be left out.", "The remaining notes are on the crystal's structure and ground state.", "Without spin–orbit coupling, a narrow gap in r²SCAN+rVV10 of a compound of Sb, Te, Hg or Tl can be too wide as well as too narrow."], "caution": "The crystal's structure or ground state is in some doubt; see the notes after the results.", "structure": {"cell": {"a": 7.529, "c": 6.627}, "sites": [["Ba", "6h", 0.8396, 0.6792, 0.25], ["Sb", "2c", "1/3", "2/3", 0.25], ["N", "2a", 0, 0, 0]], "relaxed_in": "r²SCAN+rVV10", "starting_structure": "a calculated one from the Materials Project"}, "values": {"host_band_gap_eV": 1.43, "stable_charges": [2, 0], "transition_levels": [{"charges": "+2/0", "above_valence_band_eV": 0.79, "below_conduction_band_eV": 0.64}]}, "ground_state": {"method": "r²SCAN+rVV10", "program": "our DFT code", "energy_above_hull_meV_per_atom": 0, "magnetic_order": "none"}, "notes_on_the_results": {"notes": ["VASP then ran HSE06 on five of the defect's structures and on the perfect cell, with the atoms held. Those are the states that were stable in r²SCAN or might become so, and the hybrid hasn't tested any other charge. The valence-band top is the perfect cell's highest level, moved by r²SCAN's step from its k-point to the true top, and the gap of 1.4 eV is HSE06's by our DFT code. These values leave out spin–orbit coupling, which narrows the ground state's gap by 0.09 eV.", "As the Fermi level rises through the gap, the defect's charge goes from +2 to 0. (+2/0) lies 0.79 eV above the valence-band top and 0.64 eV below the conduction-band bottom. It takes more than one electron at once (negative U), and there the charge +1 lies 0.25 eV higher. No negative state was found to be stable in the gap.", "Counting from the valence-band top, the study from r²SCAN+rVV10's energies, in the same gap, has (+2/0) at 0.77 eV.", "At a charge of 0, it has 6 Ba at 3.09 Å and 2 N at 3.53 Å, where N had 6 Ba at 2.67 Å and 2 N at 3.31 Å. At a charge of +2, it has 1 N at 2.24 Å, where N had 6 Ba at 2.67 Å (of which 6 Ba are now 3.03 to 3.25 Å away), and lies 0.4 Å off the site.", "The remaining notes are on the crystal's structure and ground state.", "Learned potentials relaxed some other structures of this formula and put them higher, and DFT didn't calculate them, so one may still be lower."], "on_the_method": {"known_error": "This sort of defect wasn't checked systematically, but donors' levels deeper than 0.1 eV were 0.3 eV from measured ones on average, and anion vacancies' 0.5 eV."}}, "run_times": {"this_property": ["Our DFT code, r²SCAN single point, 2 runs (10 atoms): 8 s (36 k-points) and 11 s (150 k-points) on 4 vCPUs.", "Our DFT code, r²SCAN single point with band energies, 2 runs (10 atoms, 36 k-points): 10 s (bands at 3 k-points) and 16 s (bands at 40 k-points) on 4 vCPUs (AMD EPYC).", "Our DFT code, HSE06 single point with band energies (10 atoms, 4×4×4 k-mesh, bands at 2 k-points): 89 s on 16 vCPUs (AMD EPYC).", "Our DFT code, r²SCAN single point with band energies (10 atoms, 80 k-points, bands at 4 k-points): 9 s on 4 vCPUs (AMD EPYC).", "Our DFT code, r²SCAN DFPT Γ-point phonons, permittivity and Born charges with their ground state (10 atoms, 80 k-points, 252-point k-mesh for the density and further k-points of its own for the field's response): 62 s on 16 vCPUs (AMD EPYC).", "pydefect, finite-size charge corrections, 32 runs: 2 to 5 s each on 4 vCPUs, summing to 76 s.", "Its runs, timed or not, include those on the perfect crystal, and the semilocal search for the defect's structures."]}}